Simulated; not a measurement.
{"formula": "Rb2LiEuBr6", "space_group": "Fm-3m", "property": "a calculation that gave no result", "of": {"calculation": "an absorption spectrum", "settings": {"gap": "HSE06", "wavelength": 589, "thickness": 500}}, "method": {"name": "an absorption spectrum, for the crystal as relaxed in r²SCAN+rVV10", "program": "dft"}, "notes": ["The remaining notes are on the crystal's structure and ground state.", "r²SCAN puts Eu's filled 4f levels too high, which narrows the gap of a compound of divalent Eu or closes it, and its volume can be 5% too small. It also binds trivalent Eu too weakly, by about 0.6 eV for each Eu atom beyond its usual error, in our test against measurement.", "Beside the open 4f shell of trivalent Ce, Eu or Yb, the gap in r²SCAN+rVV10 usually opens at the 4f levels, and was 4 to 8 times too narrow in our tests on five oxides.", "r²SCAN+rVV10 can choose the wrong magnetic order, or give one to a crystal that really has none."], "caution": "The crystal's structure or ground state is in some doubt; see the notes after the results.", "structure": {"cell": {"a": 10.948}, "sites": [["Rb", "8c", 0.25, 0.25, 0.25], ["Li", "4a", 0, 0, 0], ["Eu", "4b", 0.5, 0.5, 0.5], ["Br", "24e", 0.2429, 0, 0]], "relaxed_in": "r²SCAN+rVV10", "starting_structure": "a guess, made by putting other elements into another crystal's structure, and relaxing or resizing it with learned potentials"}, "ground_state": {"method": "r²SCAN+rVV10", "program": "dft", "energy_above_hull_meV_per_atom": 38, "magnetic_order": "antiferromagnetic", "kind_of_order_is_decided_in_this_method": false}, "notes_on_the_results": {"notes": ["The electrons settled in another state when the spectrum was calculated.", "The remaining notes are on the crystal's structure and ground state.", "Its Eu has a moment of about 6 μB, which marks it as trivalent, or nearly so. The real trivalent ion has no moment in its ground state, since its orbital moment, which is left out here, cancels its spin. r²SCAN+rVV10 also puts its one empty majority-spin 4f level at or just above the Fermi level, which closes any real gap or makes it far too narrow.", "The magnetic order is undecided, since the lowest states are too close to rank with confidence. The spins lie 7.7 Å or more apart and hardly couple, so they would be paramagnetic at all but the lowest temperatures.", "A distortion to a lower symmetry strains the crystal by up to 1.6% and shifts atoms by up to 0.02 Å, which is averaged out in the structure that is given."]}, "run_times": {"this_calculation": ["r²SCAN+rVV10 single point with independent-particle optics, stopped by an error (20 atoms, 64 k-points, 137 empty bands, spin-polarised): 26 s on 16 vCPUs (AMD EPYC).", "r²SCAN+rVV10 single point with independent-particle optics (20 atoms, 64 k-points, 1 k-point for the optics, 51 empty bands, spin-polarised): 59 s on 16 vCPUs (Intel Xeon).", "Together these used 23 vCPU-minutes."]}}